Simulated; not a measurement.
{"material": "amorphous Y₂O₃", "defect": "F in place of O", "method": "These results are calculated by density functional theory, in the hybrid HSE06 unless a key names another functional. The film is modelled by 6 periodic cells, with no surface, which were chosen from 12 for a low energy and a wide gap. First the learned potential PET-MAD-S 1.6 quenched them from the melt at about 600 K/ps, with springs to keep hot anions from pairing. r²SCAN then aged each by keeping whichever of over 100 local disturbances lowered it, and r²SCAN+rVV10 relaxed it to zero stress. Plain r²SCAN then relaxed its atoms once more. Each site is a random O atom of a cell. The film only relaxes about the defect, and isn't melted or annealed with it, so an impurity that was there during growth may be bonded otherwise. Our plane-wave PAW DFT code relaxed each charge at fixed volume and spin, first in r²SCAN (500 eV) from distorted starts and from the neighbouring charges' structures, and then in HSE06 (450 eV) from the best of those, at the k-point (¼, ¼, ¼), with Γ too for the band edges. Spin–orbit coupling and zero-point motion are left out. Charged cells have Kumagai and Oba's correction, and vertical levels that of Gake et al., both in our own code, with the film's dielectric constants from perturbation theory in r²SCAN, at Γ in one to three of its cells.", "known_error": "In our tests, mostly on vacancies, H and main-group guests in oxides and nitrides, a site's thermodynamic level in HSE06 moved by 0.05 eV in VASP at the same structures (root mean square), by 0.2 in a cell four times as large, and by 0.2 with 60% more starts, which moved a mean of six sites by 0.1. Most hardly moved, and a few by 1 eV or more. Those starts moved HSE06's vertical levels by 0.4 eV, and formation energies in both HSE06 and r²SCAN by 0.2, apart from two sites in Si₃N₄. Where we compared them, HSE06's gaps of such cells lay from about 1.5 eV under measured ones (SiO₂ and AlN) to about 1 over (Nb₂O₅), so whether a level near an edge is in a real film's gap isn't settled.", "check_against_measurements": "In HSE06, eleven vertical levels in amorphous oxides were 0.9 eV from measured absorption, photoemission and detrapping energies (root mean square), which misses our bar of 0.6, though an absorption also has the attraction that these leave out. The error in a change was 1.2 eV, against 2.1 for predicting none. HSE06's thermodynamic levels in two silicate glasses failed against redox potentials in melts: under 80% of pairs were in order, and changes were worse than predicting none. A melt compensates each charge and these cells don't, and the errors follow the defect's charge, by about 1 eV for each unit.", "definitions": "A level is the Fermi level at which two relaxed charges are equal in energy, whatever barrier lies between them. A vertical level keeps the atoms of its first charge, and has no attraction between electron and hole. Each method's edges are its own highest filled and lowest empty levels of the same cell with nothing added. They can be tail states, and they and the film's own traps can lie on the miscoordinated atoms that a fast quench leaves. U is the level at which a charge gains an electron less that at which it loses one. It is given only at sites where every carrier is on or beside the defect, so its mean needn't be the difference of the mean levels. A carrier counts as spread if under about half of it lies in a sphere of 15 atoms' volume. So small a cell can't hold a shallow, hydrogen-like state. A state with no unpaired electron is spin-restricted. Each method has its own state of each charge, which is the lowest that it found, except that one with a spread carrier has to be 0.7 eV lower to count, and one with a carrier trapped elsewhere 0.5 eV. Charges that weren't tried can be lower, as the film itself can trap further carriers. A bond is any contact within 0.45 Å of the covalent radii's sum that no third atom bridges at over 80°. Formation energies have the Fermi level at the method's own valence edge, and exchange atoms with F₂ molecules and O₂ molecules. They leave out what the glass itself gained, where undoing the defect shows a gain. An atom's spin or share is that in its Voronoi cell.", "charges_tried": ["+1", "0", "−1"], "site": "2 of 6", "place_angstrom": [7.37, 13.41, 3.68], "bonds_of_the_O_that_was_there_in_r2scan": "Y at 2.16, Y at 2.19, Y at 2.26, Y at 2.89 Å", "the_host_cells_atoms_by_number_of_bonds_in_r2scan": {"O": {"3": 4, "4": 47, "5": 11, "6": 1}, "Y": {"5": 3, "6": 27, "7": 12}}, "structure_before_relaxing_made_from_the_r2scan_host": {"lattice_angstrom": [[11.455, 0.092, 0.089], [0.092, 11.572, -0.126], [0.09, -0.124, 11.455]], "positions_angstrom": {"O1": [4.15, 7.59, 1.45], "O2": [3.32, 0.15, 6.39], "O3": [8.5, 4.75, 6.51], "O4": [3.83, 10.41, 1.2], "O5": [8.92, -0.12, 9.25], "O6": [6.04, 8.79, 7.03], "O7": [9.26, 0.54, 0.74], "O8": [3.21, 8.21, 4.24], "O9": [1.26, 9.61, 11.35], "O10": [6.5, 11.57, 6.21], "O11": [5.16, 11.05, 3.72], "O12": [8.3, 5.73, 9.24], "O13": [3.01, 2.7, 5.67], "O14": [9.29, 10.28, 6.3], "O15": [1.17, 6.9, 1.52], "O16": [6.45, 7.54, 3.89], "O17": [9.6, 9.3, 11.13], "O18": [0.4, 8.62, 5.49], "O19": [8.01, 2.88, 9.54], "O20": [9.29, 7.41, 6.0], "O21": [3.98, 9.68, 9.86], "O22": [5.86, 2.96, 6.08], "O23": [5.26, 3.22, 8.71], "O24": [3.63, 4.9, 2.21], "O25": [6.92, 2.19, 1.05], "O26": [11.32, 3.53, 6.54], "O27": [2.97, 9.13, 7.36], "O28": [8.6, 8.38, 8.49], "O29": [8.04, 9.95, 3.77], "O30": [5.69, 5.8, 7.68], "O31": [11.65, 6.33, 7.05], "O32": [6.07, 7.44, 9.97], "O33": [3.59, 5.32, 4.93], "O34": [9.76, 6.69, 3.42], "O35": [2.46, 3.6, 8.33], "O36": [0.7, 0.8, 0.2], "O37": [7.3, 8.3, 1.05], "O38": [4.67, 4.47, 11.12], "O39": [4.44, 2.32, 3.11], "O40": [-0.59, 4.27, 9.55], "O41": [10.25, 3.59, 0.99], "O42": [6.17, 0.18, 9.04], "O43": [7.22, 5.12, 11.94], "O44": [0.8, 5.19, 4.1], "O45": [1.7, 10.59, 3.31], "O46": [2.89, 6.92, 9.91], "O47": [2.9, 0.8, 9.14], "O48": [0.15, 7.43, 9.55], "O49": [6.61, 10.89, 0.46], "O50": [6.46, 4.93, 3.2], "O51": [9.55, 3.8, 3.85], "O52": [9.9, 0.8, 3.59], "O53": [0.5, 0.48, 5.97], "O54": [8.9, 1.73, 6.65], "O55": [0.16, 10.06, 8.44], "O56": [1.88, 4.11, 11.0], "O57": [9.65, 6.49, 0.62], "O58": [10.59, 9.57, 2.28], "O59": [4.03, 1.57, 0.29], "O60": [0.95, 2.18, 3.07], "O61": [2.92, 6.2, 7.37], "O62": [-0.2, 1.56, 8.88], "Y63": [9.75, 3.48, 7.99], "Y64": [6.03, 9.42, 4.78], "Y65": [4.6, 6.49, 3.45], "Y66": [7.4, 3.78, 4.8], "Y67": [0.33, 2.67, 10.79], "Y68": [7.76, 6.56, 2.3], "Y69": [6.23, 4.97, 9.73], "Y70": [1.9, -1.37, 5.56], "Y71": [1.86, 8.81, 9.34], "Y72": [5.47, 3.79, 1.54], "Y73": [1.27, 5.49, 8.82], "Y74": [7.63, 10.21, 7.83], "Y75": [5.14, 0.53, 1.92], "Y76": [10.67, 8.26, 7.6], "Y77": [8.28, 7.58, 10.51], "Y78": [7.5, 0.82, 10.76], "Y79": [4.35, 10.89, 8.0], "Y80": [6.79, 1.95, 7.79], "Y81": [10.51, 11.75, 7.42], "Y82": [4.1, 4.32, 6.89], "Y83": [-0.35, 5.28, 2.22], "Y84": [9.95, 8.81, 4.38], "Y85": [8.99, 4.65, -0.48], "Y86": [1.83, 1.78, 7.3], "Y87": [1.93, 6.74, 5.53], "Y88": [11.24, 8.05, 11.92], "Y89": [11.06, 2.31, 4.8], "Y90": [4.47, 7.55, 8.27], "Y91": [2.95, 5.94, 0.39], "Y92": [11.67, 0.2, 2.39], "Y93": [2.51, 8.91, 2.22], "Y94": [10.78, 11.05, 10.46], "Y95": [3.64, 2.83, 10.08], "Y96": [8.29, 11.86, 4.87], "Y97": [7.64, 6.74, 7.28], "Y98": [2.63, 3.6, 3.69], "Y99": [5.28, 8.99, 0.15], "Y100": [8.83, 2.24, 2.2], "Y101": [10.34, 5.51, 5.44], "Y102": [4.73, 1.3, 5.06], "Y103": [2.81, -0.21, 11.18], "Y104": [8.48, 10.14, 1.53], "F105": [7.37, 13.41, 3.68]}}, "gap_in_hse06_ev": 5.22, "gap_in_r2scan_ev": 4.22, "levels": [{"charges": "+1/0", "above_valence_edge_in_hse06_ev": 4.55, "below_conduction_edge_in_hse06_ev": 0.67, "above_valence_edge_in_r2scan_ev": 3.68, "notes_on_hse06": ["Here a carrier lies mainly on the film's atoms beyond the defect's first neighbours at charge 0, in a trap that the film has anyway or that the defect made."]}, {"charges": "0/−1", "above_valence_edge_in_hse06_ev": 4.51, "below_conduction_edge_in_hse06_ev": 0.71, "above_valence_edge_in_r2scan_ev": 3.79, "notes_on_hse06": ["Here a carrier lies mainly on the film's atoms beyond the defect's first neighbours at charge 0 and −1, in a trap that the film has anyway or that the defect made."]}, {"charges": "+1/−1", "above_valence_edge_in_hse06_ev": 4.53, "below_conduction_edge_in_hse06_ev": 0.69, "above_valence_edge_in_r2scan_ev": 3.73, "notes_on_hse06": ["Here a carrier lies mainly on the film's atoms beyond the defect's first neighbours at charge −1, in a trap that the film has anyway or that the defect made."]}], "gained_by_the_glass_itself_in_r2scan_ev": 0.02, "states_in_hse06": [{"charge": "+1", "unpaired_electrons": 0, "lowest_of_the_charges_tried_at_fermi_levels": "below 4.53 eV", "formation_energy_in_hse06_ev": -3.84, "formation_energy_in_r2scan_ev": -3.01, "correction_included_in_hse06_ev": 0.11, "bonds_of_the_added_F": "Y at 2.25, Y at 2.26, Y at 2.37 Å", "unpaired_electrons_tried_in_either_method": [0], "starts": {"HSE06": 1, "r²SCAN": 8}, "largest_force_ev_per_angstrom": 0.042}, {"charge": "0", "unpaired_electrons": 1, "carriers": "some trapped elsewhere in the film", "formation_energy_in_hse06_ev": 0.71, "formation_energy_in_r2scan_ev": 0.66, "bonds_of_the_added_F": "Y at 2.38, Y at 2.39, Y at 2.41, Y at 2.44 Å", "atoms_with_most_spin": [{"atom": "Y66", "spin": 0.36, "from_the_added_atom_angstrom": 3.9, "bonds": "O at 2.15, O at 2.17, O at 2.21, O at 2.34 Å"}, {"atom": "Y96", "spin": 0.14, "from_the_added_atom_angstrom": 2.4, "bonds": "O at 2.21, O at 2.24, O at 2.24, O at 2.29, O at 2.32, F at 2.38 Å"}, {"atom": "Y100", "spin": 0.14, "from_the_added_atom_angstrom": 2.4, "bonds": "O at 2.17, O at 2.24, O at 2.27, O at 2.27, O at 2.40, F at 2.41 Å"}, {"atom": "F105", "spin": 0.11}], "other_minima": [{"uncorrected_energy_over_this_in_hse06_ev": 0.14, "unpaired_electrons": 1}, {"uncorrected_energy_over_this_in_hse06_ev": 0.17, "unpaired_electrons": 1}], "unpaired_electrons_tried_in_either_method": [1], "starts": {"HSE06": 4, "r²SCAN": 13}, "largest_force_ev_per_angstrom": 0.038, "relaxed_positions_of_atoms_that_moved_over_0.15_angstrom": {"O11": [5.0, 10.98, 3.79], "O25": [7.3, 2.66, 0.78], "O43": [7.17, 5.39, 11.83], "Y69": [6.14, 5.12, 9.73], "Y75": [5.08, 0.39, 1.97], "Y85": [8.84, 4.53, -0.44], "F105": [7.4, 12.17, 2.67]}}, {"charge": "−1", "unpaired_electrons": 0, "carriers": "some trapped elsewhere in the film", "lowest_of_the_charges_tried_at_fermi_levels": "above 4.53 eV", "formation_energy_in_hse06_ev": 5.22, "formation_energy_in_r2scan_ev": 4.45, "correction_included_in_hse06_ev": 0.1, "bonds_of_the_added_F": "Y at 2.33, Y at 2.37, Y at 2.40, Y at 2.42 Å", "shortest_new_or_shortened_unbridged_contacts_between_the_films_cations": ["Y66–Y96 at 3.69 Å"], "trapped_pairs": [{"what": "a pair of electrons", "mainly_on": [{"atom": "Y66", "share": 0.31, "from_the_added_atom_angstrom": 4.0, "bonds": "O at 2.15, O at 2.18, O at 2.28, O at 2.43, Y at 3.69 Å"}, {"atom": "Y96", "share": 0.14, "from_the_added_atom_angstrom": 2.4, "bonds": "O at 2.21, O at 2.24, O at 2.26, O at 2.33, O at 2.39, F at 2.42, Y at 3.69 Å"}, {"atom": "Y100", "share": 0.14, "from_the_added_atom_angstrom": 2.4, "bonds": "O at 2.18, O at 2.27, O at 2.27, O at 2.32, F at 2.40, O at 2.44 Å"}]}], "other_minima": [{"uncorrected_energy_over_this_in_hse06_ev": 0.34, "unpaired_electrons": 2}], "unpaired_electrons_tried_in_either_method": [0, 2], "starts": {"HSE06": 2, "r²SCAN": 26}, "largest_force_ev_per_angstrom": 0.017, "relaxed_positions_of_atoms_that_moved_over_0.15_angstrom": {"O3": [8.63, 4.68, 6.55], "O6": [5.89, 9.02, 7.07], "O11": [5.03, 11.0, 3.78], "O19": [8.15, 2.75, 9.42], "O25": [7.3, 2.68, 0.74], "O43": [7.17, 5.42, 11.82], "O49": [6.53, 10.92, 0.34], "O51": [9.66, 3.91, 3.82], "Y69": [6.1, 5.18, 9.78], "Y75": [5.08, 0.38, 1.96], "Y85": [8.81, 4.48, -0.44], "Y97": [7.74, 6.6, 7.32], "F105": [7.42, 12.07, 2.56]}}]}